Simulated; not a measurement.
{"formula": "GdCoB4", "space_group": "Pbam", "property": "orbital make-up of the electronic states", "method": {"name": "r²SCAN, with Löwdin's projections of the states", "program": "our DFT code", "known_error": "In our tests on 61 crystals, our DFT code and VASP agreed within 0.05 eV on a centre and 1 point on a share nine times in ten, but another choice of orbitals often changes a share by 10 to 60% of itself, and typically moves a centre by 0.1 eV, or by 0.3 for an early metal's d and 0.7 for a metal's p."}, "notes": ["Our DFT code projects the states on free atoms' orbitals, made orthogonal by Löwdin's method, and our own script averages over energy, so counts and shares are approximate.", "A shell's centre is the mean energy of the middle 80% of its filled states, over all its element's atoms, and its marks are the means around their 10% and 90% points. Its count includes its share of the bonds, so a formally empty shell has one too.", "r²SCAN puts Gd's filled 4f states about 3 eV too high, and its empty ones too low.", "Energies are from the Fermi level, and states are counted down to −12 eV, or −17 for Gd 5d and B 2p. A shell may have gaps between its marks, so its centre is a mean and needn't be a level. Weight in a distant band can pull a mark far out, and the centre too.", "Densities of states are of both spins, and are converged to about 5%, except beside narrow peaks and in dips. Those at the Fermi level are averaged over about 0.1 eV, so beside a steep edge they take in its tail.", "The rest of the states lies in shells that aren't named, such as most elements' outer s, or in no orbital, as between the atoms. Most metals' empty p shells aren't projected on, so their neighbours' counts and shares take in part of that weight.", "The d shell of Gd is wide enough to take in part of the neighbours' states, so its weight in the filled states and at the Fermi level can be too high.", "These states are calculated without spin–orbit coupling, which would split Gd 4f.", "The remaining notes are on the crystal's structure and ground state.", "A real form can lie above another if it is made at high pressure or temperature. DFT can also misrank two forms, as r²SCAN puts rutile above anatase, and hcp Co above bcc.", "r²SCAN puts the magnetic metals Cr, Fe and Co too low in energy beside many of their compounds, so one that has been made can seem unstable, most of all where that element is among its competing phases.", "r²SCAN can give a metal moments that are too large, or that the real one lacks, and can choose the wrong order."], "structure": {"cell": {"a": 5.917, "b": 11.464, "c": 3.423}, "sites": [["Gd", "4g", 0.126, 0.1507, 0], ["Co", "4g", 0.1318, 0.4122, 0], ["B", "4h", 0.023, 0.6897, 0.5], ["B", "4h", 0.1123, 0.5461, 0.5], ["B", "4h", 0.1397, 0.9673, 0.5], ["B", "4h", 0.2199, 0.8165, 0.5]], "relaxed_in": "r²SCAN", "starting_structure": "a calculated one from the Materials Project"}, "values": {"filled_shells": {"Gd 5d": {"electrons_per_atom": 2.1, "centre_eV": -4.31, "lower_mark_eV": -9.7, "upper_mark_eV": -1.2}, "Gd 4f": {"electrons_per_atom": 7.1, "centre_eV": -4.29, "lower_mark_eV": -4.5, "upper_mark_eV": -4.0}, "Co 3d": {"electrons_per_atom": 7.7, "centre_eV": -2.44, "lower_mark_eV": -4.7, "upper_mark_eV": -0.8}, "B 2p": {"electrons_per_atom": 2.5, "centre_eV": -4.43, "lower_mark_eV": -9.3, "upper_mark_eV": -1.6}}, "states_at_the_fermi_level_per_eV_per_atom": 0.054, "mean_states_per_eV_per_atom_in_ranges_from_the_fermi_level": {"−1.5 to 0 eV": 0.32, "−0.3 to 0 eV": 0.23, "0 to 0.3 eV": 0.11, "0 to 1.5 eV": 0.31}, "shares_at_the_fermi_level_percent": {"Co 3d": 42, "B 2p": 32, "Gd 5d": 19, "Gd 4f": 3, "the rest": 4}, "states_at_the_fermi_level_per_eV_per_atom_of_its_element": {"Gd 5d": 0.063, "Gd 4f": 0.009, "Co 3d": 0.14, "B 2p": 0.026}}, "ground_state": {"method": "r²SCAN", "program": "our DFT code", "energy_above_hull_meV_per_atom": 19, "magnetic_order": "antiferromagnetic"}, "notes_on_the_results": {"notes": ["Within 1.5 eV of the Fermi level the density of states, per eV and atom and averaged over about 0.1 eV, is highest (0.47) at the lower end of that range. Within 1.5 eV of the Fermi level it is lowest (0.046) at +0.05 eV.", "The remaining notes are on the crystal's structure and ground state.", "The crystal lies 19 meV per atom above another structure of this formula, one built by analogy in space group I4/mmm."]}, "run_times": {"this_property": ["Our DFT code, r²SCAN single point with density of states (48 atoms, 90 k-points, 660-point k-mesh for the density of states, spin-polarised): 12 min on 16 vCPUs (AMD EPYC)."]}}